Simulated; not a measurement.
{"formula": "Y2InAl", "space_group": "Amm2", "property": "orbital make-up of the electronic states", "method": {"name": "r²SCAN, with Löwdin's projections of the states", "program": "our DFT code", "known_error": "In our tests on 61 crystals, our DFT code and VASP agreed within 0.05 eV on a centre and 1 point on a share nine times in ten, but another choice of orbitals often changes a share by 10 to 60% of itself, and typically moves a centre by 0.1 eV, or by 0.3 for an early metal's d and 0.7 for a metal's p."}, "notes": ["Our DFT code projects the states on free atoms' orbitals, made orthogonal by Löwdin's method, and our own script averages over energy, so counts and shares are approximate.", "A shell's centre is the mean energy of the middle 80% of its filled states, over all its element's atoms, and its marks are the means around their 10% and 90% points. Its count includes its share of the bonds, so a formally empty shell has one too.", "Energies are from the Fermi level, and states are counted down to −17 eV. A shell may have gaps between its marks, so its centre is a mean and needn't be a level. Weight in a distant band can pull a mark far out, and the centre too.", "Densities of states are of both spins, and are converged to about 5%, except beside narrow peaks and in dips. Those at the Fermi level are averaged over about 0.1 eV, so beside a steep edge they take in its tail.", "The rest of the states lies in shells that aren't named, such as most elements' outer s, or in no orbital, as between the atoms. Most metals' empty p shells aren't projected on, so their neighbours' counts and shares take in part of that weight.", "The d shell of Y is wide enough to take in part of the neighbours' states, so its weight in the filled states and at the Fermi level can be too high.", "These states are calculated without spin–orbit coupling, which would split In 5p."], "caution": "The crystal's structure or ground state is in some doubt; see the notes after the results.", "structure": {"cell": {"a": 4.272, "b": 4.467, "c": 11.284}, "sites": [["Y", "2a", 0, 0, 0], ["Y", "2b", 0.5, 0, 0.279], ["In", "2a", 0, 0, 0.7154], ["Al", "2b", 0.5, 0, 0.5609]], "relaxed_in": "r²SCAN", "starting_structure": "a calculated one from the Alexandria database"}, "values": {"filled_shells": {"Y 4d": {"electrons_per_atom": 1.9, "centre_eV": -1.39, "lower_mark_eV": -4.8, "upper_mark_eV": -0.2}, "In 5s": {"electrons_per_atom": 1.1, "centre_eV": -5.75, "lower_mark_eV": -7.3, "upper_mark_eV": -2.8}, "In 5p": {"electrons_per_atom": 2.5, "centre_eV": -1.82, "lower_mark_eV": -4.8, "upper_mark_eV": -0.5}, "Al 3p": {"electrons_per_atom": 2.4, "centre_eV": -1.68, "lower_mark_eV": -5.1, "upper_mark_eV": -0.4}}, "states_at_the_fermi_level_per_eV_per_atom": 0.62, "mean_states_per_eV_per_atom_in_ranges_from_the_fermi_level": {"−1.5 to 0 eV": 0.89, "−0.3 to 0 eV": 0.66, "0 to 0.3 eV": 0.63, "0 to 1.5 eV": 0.6}, "shares_at_the_fermi_level_percent": {"Y 4d": 71, "In 5p": 12, "Al 3p": 12, "the rest": 4}, "states_at_the_fermi_level_per_eV_per_atom_of_its_element": {"Y 4d": 0.88, "In 5s": 0.008, "In 5p": 0.31, "Al 3p": 0.31}}, "ground_state": {"method": "r²SCAN", "program": "our DFT code", "energy_above_hull_meV_per_atom": 52, "magnetic_order": "ferromagnetic"}, "notes_on_the_results": {"notes": ["Within 1.5 eV of the Fermi level the density of states, per eV and atom and averaged over about 0.1 eV, is highest (1.33) at −0.65 eV. It stays above half of that from −1.18 to −0.18 eV. Within 1.5 eV of the Fermi level it is lowest (0.46) at the upper end of that range.", "The remaining notes are on the crystal's structure and ground state.", "DFT often gives a metal weak moments that the real one lacks, so this one's may not be real."]}, "run_times": {"this_property": ["Our DFT code, r²SCAN single point with density of states, 2 runs (4 atoms, 3,840-point k-mesh for the density of states, spin-polarised): 78 s (648 k-points) and 2.1 min (13×13×13 k-mesh) on 16 vCPUs (Intel Xeon)."]}}